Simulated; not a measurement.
{"formula": "C5H8NO4Tl", "space_group": "P2_1", "property": "spin–orbit splittings at the band edges", "method": {"name": "r²SCAN with spin–orbit coupling", "program": "dft", "known_error": "In our tests on 11 semiconductors with no atom heavier than tellurium, r²SCAN's split-off energies were typically 5% under the measured ones (in Carrier and Wei, arXiv:cond-mat/0403409), while its gaps are usually too narrow, and its spin splittings have had only one test against measurement (Sakano et al., arXiv:1205.3005)."}, "notes": ["The bands, and so the gap, were made self-consistent with spin–orbit coupling, with no atom moved.", "Coordinates of k are in the reciprocal axes of the conventional cell.", "The remaining notes are on the crystal's structure and ground state.", "The gap in r²SCAN+rVV10 is typically 20 to 30% too narrow, by our tests.", "With spin–orbit coupling a gap in r²SCAN+rVV10 is usually too narrow, so it needn't be nearer the real one than the gap without."], "caution": "The crystal's structure or ground state is in some doubt; see the notes after the results.", "structure": {"cell": {"a": 9.367, "b": 5.289, "c": 15.175, "beta": 104.97}, "sites": [["Tl", "2a", 0.1764, -0.0088, 0.0808], ["Tl", "2a", 0.3138, 0.5004, 0.9097], ["C", "2a", 0.0057, 0.4873, 0.2265], ["C", "2a", 0.0121, 0.7448, 0.2719], ["C", "2a", 0.0485, 0.9915, 0.8767], ["C", "2a", 0.0674, 0.7286, 0.3754], ["C", "2a", 0.226, 0.6287, 0.4045], ["C", "2a", 0.2895, 0.6764, 0.6245], ["C", "2a", 0.4395, 0.8018, 0.6322], ["C", "2a", 0.4509, 0.9975, 0.7877], ["C", "2a", 0.473, 0.3322, 0.2686], ["C", "2a", 0.4753, 0.4975, 0.1104], ["O", "2a", 0.0581, 0.7814, 0.9175], ["O", "2a", 0.0816, 0.1994, 0.9175], ["O", "2a", 0.1742, 0.8061, 0.5916], ["O", "2a", 0.2474, 0.3961, 0.4134], ["O", "2a", 0.2889, 0.455, 0.6528], ["O", "2a", 0.3264, 0.795, 0.4145], ["O", "2a", 0.3378, 0.457, 0.0838], ["O", "2a", 0.4441, 0.0444, 0.9427], ["N", "2a", 0.0648, 0.9827, 0.4166], ["N", "2a", 0.419, 0.0479, 0.5833], ["H", "2a", 0.0059, 0.1061, 0.5986], ["H", "2a", 0.0399, 0.5637, 0.5971], ["H", "2a", 0.0669, 0.8589, 0.7482], ["H", "2a", 0.0836, 0.8729, 0.2459], ["H", "2a", 0.0983, 0.3292, 0.7443], ["H", "2a", 0.1043, 0.9614, 0.4866], ["H", "2a", 0.1141, 0.3952, 0.2433], ["H", "2a", 0.1343, 0.1127, 0.3976], ["H", "2a", 0.3354, 0.9415, 0.7784], ["H", "2a", 0.3671, 0.0156, 0.5158], ["H", "2a", 0.3578, 0.1764, 0.6098], ["H", "2a", 0.3635, 0.407, 0.2667], ["H", "2a", 0.4468, 0.1953, 0.7652], ["H", "2a", 0.4562, 0.142, 0.2395], ["H", "2a", 0.4787, 0.6345, 0.4148], ["H", "2a", 0.5033, 0.6813, 0.598]], "relaxed_in": "r²SCAN+rVV10", "starting_structure": "a measured one from the Crystallography Open Database"}, "values": {"r²SCAN_gap_without_the_coupling_eV": 3.98, "r²SCAN_gap_with_the_coupling_eV": 3.81, "valence_top_at": "near k = (0, 0.48, 0)", "conduction_bottom_at": "zone-boundary point k = (0.5, 0, 0)", "valence_spin_splitting_meV": 6, "valence_spin_splitting_coefficient_α_eV_Å": 0.12, "conduction_spin_splitting_meV": 0, "conduction_spin_splitting_coefficient_α_eV_Å": 0.08}, "ground_state": {"method": "r²SCAN+rVV10", "program": "dft", "energy_above_hull_meV_per_atom": 94, "magnetic_order": "none"}, "notes_on_the_results": {"notes": ["Without the coupling, neither edge is a threefold level that lies clear of the other bands, so no split-off energy is given.", "Spins at the valence edge: the band's two branches lie 6.1 meV apart. The edge lies 0.025 Å⁻¹ from the zone-boundary point k = (0, 0.5, 0), where time reversal makes them meet, and 1.1 meV higher than the band there. Near that point they part by 2αk, with a linear coefficient α of 0.12 eV Å along [0 1 0] and next to nothing across it. The spins keep mostly to one axis, along [0 1 0]. Their component along it makes up 100% of their squared length, with each direction of k weighted by its splitting squared. Rashba's pattern makes up 0% of the spins' squared length, with the same weights.", "Spins at the conduction edge: the band's two branches lie within 1 meV of each other. Near the zone-boundary point k = (0.5, 0, 0) they part by 2αk, with a linear coefficient α of 0.08 eV Å roughly across [1 0 2] and next to nothing along it. The spins mix Rashba's pattern with a radial one. Their component along any one axis makes up at most 53% of their squared length, with each direction of k weighted by its splitting squared. Rashba's pattern makes up 26% of the spins' squared length, with the same weights.", "The remaining notes are on the crystal's structure and ground state.", "The ground state's band edges weren't searched for again with spin–orbit coupling, so its gap with that may be too wide."]}, "run_times": {"this_property": ["r²SCAN single point, 2 runs (76 atoms): 17 s (18 k-points) and 30 s (60 k-points) on 16 vCPUs (AMD EPYC).", "r²SCAN single point with band energies, 2 runs (76 atoms, 18 k-points): 37 s (bands at 22 k-points) and 53 s (bands at 42 k-points) on 16 vCPUs (AMD EPYC).", "r²SCAN+SOC single point with band energies (76 atoms, 18 k-points, with a search for the band edges over many further k-points): 4.3 min on 16 vCPUs (AMD EPYC).", "Together these used 1.8 vCPU-hours."]}}